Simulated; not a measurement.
{"formula": "Sr2Zn2As3", "space_group": "C2/m", "property": "point defect", "of": {"defect": "Se on As's site", "site": ["As", "4i", 0.3498, 0, 0.7059]}, "method": {"name": "DD-RSH-CAM supercell at one k-point, with the atoms held where r²SCAN left them after a search in PBEsol, and corrected for its size", "program": "VASP 6.6.1, with our DFT code for the band gap and the permittivities, and pydefect 0.10.1 for the correction", "known_error": "Seventeen donors' levels were 0.19 eV from measured ones on average, but the six deeper than 0.1 eV were 0.4 off and the worst 1.7."}, "notes": ["Those differ slightly, which adds to the error of any difference between the runs, and can by itself fail a check.", "Charges from +1 to −1 were calculated, in a supercell of 56 atoms whose images lie 10.4 Å apart. There, at one mean-value k-point, away from Γ, VASP relaxed twelve defect structures with PBEsol, and then, with r²SCAN, the best at each charge that the defect held. A relaxation stops, often at its first step in the second functional, once it is predicted to gain under 4 meV more in the first or 8 meV in the second, and that gain is counted. One that runs out of steps may have up to 50 meV left. The size correction (after Kumagai and Oba) uses a static permittivity of 16.5 to 18.8 by axis, from our DFT code's perturbation theory with r²SCAN. That functional gives this crystal a direct gap of only 0.40 eV, so the permittivity is a rough one, from a coarse k-mesh that avoids the points of high symmetry. Of three sites it is on the one that is lowest at a charge of +1, by 0.33 and 0.38 eV in PBEsol. Its other charges were started only there, and on another site its levels may differ.", "Only the nearest neighbours are listed, so longer bonds may be left out.", "A shallow level's depth isn't the hybrid's own, since the model takes its mass and permittivity from the study in r²SCAN."], "caution": "Some of these results are doubtful; see the notes after them.", "values": {"host_band_gap_eV": 0.68, "stable_charges": [1, 0], "transition_levels": [{"charges": "+1/0", "above_valence_band_eV": 0.67, "below_conduction_band_eV": 0.01, "kind": "shallow donor"}]}, "structure": {"cell": {"a": 16.28, "b": 4.28, "c": 11.967, "beta": 126.31}, "sites": [["Sr", "4i", 0.1069, 0, 0.4505], ["Sr", "4i", 0.2337, 0, 0.8369], ["Zn", "4i", 0.0879, 0, 0.1493], ["Zn", "4i", 0.4618, 0, 0.187], ["As", "4i", 0.109, 0, 0.9563], ["As", "4i", 0.3498, 0, 0.7059], ["As", "4i", 0.4252, 0, 0.3751]], "relaxed_in": "r²SCAN", "starting_structure": "a measured one from the Crystallography Open Database"}, "ground_state": {"method": "r²SCAN", "program": "our DFT code", "energy_above_hull_meV_per_atom": 0, "magnetic_order": "none"}, "notes_on_the_results": {"notes": ["VASP then ran DD-RSH-CAM on two of the defect's structures and on the perfect cell, with the atoms held. Those are the states that were stable in r²SCAN or might become so, and the hybrid hasn't tested any other charge. The valence-band top is the perfect cell's highest level, moved by r²SCAN's step from its k-point to the true top, and the gap of 0.7 eV is DD-RSH-CAM's by our DFT code. DD-RSH-CAM's share of exact exchange falls from 100% at short range to 9% at long range, which is the inverse of the crystal's electronic permittivity, and is half way between at 0.4 Å.", "As the Fermi level rises through the gap, the defect's charge goes from +1 to 0. (+1/0) is shallow: no deeper state of its electron was found, and a hydrogen-like model with a calculated band mass of 0.23 free-electron masses binds it by roughly 0.01 eV. No negative state was found to be stable in the gap.", "Counting from the valence-band top, the study from r²SCAN's energies, in HSE06's gap of 0.7 eV, has (+1/0) shallow, about 0.01 eV from the conduction-band bottom by a hydrogen-like model.", "At a charge of +1, it has 3 Zn at 2.62 to 2.76 Å and 1 Sr at 3.09 Å, where As had 3 Zn at 2.53 to 2.56 Å and 1 Sr at 3.09 Å.", "In DD-RSH-CAM some of the charge is in a band at a charge of 0, so that state is left out.", "At a charge of −1 the extra electrons spread widely from each of the search's usual starting structures that settled in PBEsol, whose conduction band lies too low. So four distorted starting structures were relaxed again at a k-point where that band lies 0.26 eV higher. None gave a settled structure with those electrons localised in the gap. A DX centre isn't ruled out.", "These further numbers aren't settled. A state at a charge of 0 isn't counted, since some of the charge is in a band. If it is counted, then by DD-RSH-CAM's own states, at +1 and 0, (+1/0) lies 0.10 eV inside the conduction band. The energy of so spread an electron depends on the cell. At its one k-point, the perfect crystal's lowest empty level lies 0.42 eV above the conduction-band bottom, and the electron gains up to 0.15 eV by exchange with itself.", "The remaining notes are on the crystal's structure and ground state.", "In r²SCAN, a gap as narrow as this crystal's is often half the real one, or less."]}, "run_times": {"this_property": ["Our DFT code, r²SCAN DFPT permittivity and Born charges with their ground state (14 atoms, 120 k-points, further k-points of its own for the field's response): 4.2 min on 16 vCPUs (AMD EPYC).", "Our DFT code, RPA@r²SCAN dielectric matrix at one q-point with its ground state (14 atoms, 3 k-points, 1,401 empty bands, 150 eV screening cutoff): 41 s on 16 vCPUs (AMD EPYC).", "Our DFT code, DD-RSH-CAM single point (14 atoms, 54 k-points): 4.3 min on 16 vCPUs (AMD EPYC).", "Our DFT code, DD-RSH-CAM's screened stand-in single point with band energies (14 atoms, 54 k-points, bands at 6 k-points): 5.7 min on 16 vCPUs (AMD EPYC).", "Our DFT code, r²SCAN single point (14 atoms, 36 k-points): 15 s on 4 vCPUs (AMD EPYC).", "Our DFT code, HSE06 single point with band energies (14 atoms, 54 k-points, bands at 6 k-points): 5.1 min on 16 vCPUs (AMD EPYC).", "Our DFT code, r²SCAN single point with band energies (14 atoms, 81 k-points, bands at 4 k-points): 19 s on 4 vCPUs (AMD EPYC).", "Our DFT code, r²SCAN DFPT permittivity and Born charges with their ground state (14 atoms, 30 k-points): 3.9 min on 16 vCPUs (AMD EPYC).", "Our DFT code, r²SCAN DFPT Γ-point phonons with their ground state (14 atoms, 30 k-points): 14 min on 16 vCPUs (AMD EPYC).", "pydefect, finite-size charge corrections, 12 runs: 2 s each on 4 vCPUs, summing to 24 s.", "Its runs, timed or not, include those on the perfect crystal, and the semilocal search for the defect's structures."]}}